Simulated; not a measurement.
{"formula": "CdS2O7", "space_group": "P2_1/c", "property": "elastic stiffness", "method": {"name": "r²SCAN, from the stresses under strains of about 1% with the atoms relaxed, at 0 K", "program": "dft", "known_error": "In our tests of r²SCAN on semiconductors and insulators without moments, the bulk modulus was typically 6% from the measured one (167 crystals), and the shear modulus 4%, mostly too high (57)."}, "notes": ["The constants are the independent ones, in Voigt's notation, with x along a and y in the plane of a and b.", "The first three moduli are a polycrystal's, as Hill's means of Reuss's and Voigt's bounds, and they give the sound speeds and the Debye temperature. The hydrostatic bulk modulus is a single crystal's, in the limit of zero pressure. The minimum conductivity is Cahill's estimate of what vibrations alone would carry in the same solid fully disordered, at high temperature, and isn't the crystal's.", "An elastically stable crystal can still have unstable vibrations.", "The remaining notes are on the crystal's structure and ground state.", "The gap in r²SCAN is typically 20 to 30% too narrow, by our tests."], "values": {"bulk_modulus_GPa": 20.5, "shear_modulus_GPa": 14.9, "young_modulus_GPa": 36.0, "poisson_ratio": 0.21, "elastically_stable": true, "elastic_constants_GPa": {"C11": 39.6, "C12": 17.7, "C13": 5.2, "C22": 46.6, "C23": 10.0, "C33": 38.5, "C44": 14.4, "C55": 12.0, "C66": 23.9, "C15": 4.1, "C25": 3.7, "C35": 0.8, "C46": 8.5}, "density_g_per_cm3": 3.42, "hydrostatic_bulk_modulus_GPa": 19.8, "bulk_modulus_bounds_GPa": [19.8, 21.2], "shear_modulus_bounds_GPa": [13.7, 16.2], "universal_anisotropy_index": 0.98, "bulk_over_shear_modulus": 1.37, "young_moduli_along_x_y_z_GPa": [32.2, 36.8, 36.3], "linear_compressibilities_along_x_y_z_per_TPa": [18.9, 10.7, 20.9], "longitudinal_sound_speed_km_per_s": 3.44, "transverse_sound_speed_km_per_s": 2.09, "mean_sound_speed_km_per_s": 2.31, "debye_temperature_K": 285, "minimum_lattice_thermal_conductivity_W_per_m_K": 0.73}, "structure": {"cell": {"a": 5.201, "b": 13.012, "c": 9.682, "beta": 121.1}, "sites": [["Cd", "4e", 0.1337, 0.1534, 0.3299], ["S", "4e", 0.2774, 0.6825, 0.5877], ["S", "4e", 0.3654, 0.0228, 0.6914], ["O", "4e", 0.0055, 0.6726, 0.432], ["O", "4e", 0.1824, 0.5129, 0.2547], ["O", "4e", 0.2367, 0.1099, 0.5832], ["O", "4e", 0.238, 0.7412, 0.7028], ["O", "4e", 0.3254, 0.5636, 0.6516], ["O", "4e", 0.4555, 0.209, 0.9158], ["O", "4e", 0.4718, 0.5583, 0.1313]], "relaxed_in": "r²SCAN", "starting_structure": "a calculated one from the Materials Project"}, "ground_state": {"method": "r²SCAN", "program": "dft", "energy_above_hull_meV_per_atom": 0, "magnetic_order": "none"}, "run_times": {"this_property": ["r²SCAN relaxation in a fixed cell for the elastic constants, 5 runs (40 atoms, 36 k-points): from 76 s (2 steps) to 4.8 min (8 steps) on 4 vCPUs, summing to 13 min.", "r²SCAN relaxation in a fixed cell for the elastic constants (40 atoms, 36 k-points, 8 steps): 96 s on 16 vCPUs (Intel Xeon).", "r²SCAN relaxation in a fixed cell for the elastic constants, 3 runs (40 atoms, 36 k-points): from 5 s (8 steps) to 5 s (7 steps) on one H100 GPU, summing to 14 s.", "Together these used 77 vCPU-minutes and 14 s of an H100."]}}